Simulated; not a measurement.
{"formula": "Cs2AgF4", "space_group": "Cmce", "property": "relaxed structure and ground state", "method": {"name": "PBEsol", "program": "dft", "in_general": "The crystal is relaxed with density functional theory in a plane-wave PAW code, using PBEsol, a GGA functional, with spin. DFT starts from a learned potential's guess (PET-MAD or PET-OMat) where that lies near the starting structure, and from the starting structure too where the guess goes far. A few collinear magnetic orders are tried wherever a moment survives, and the relaxation keeps the starting symmetry unless such an order lowers it. All this is at 0 K, for perfectly ordered crystals, without zero-point energy, spin–orbit coupling, a Hubbard U or long-range dispersion forces.", "caveats": ["An early structure has it in I4/mmm. This is the accepted orthorhombic one, with long and short Ag–F bonds in each layer."]}, "values": {"volume_Å3_per_atom": 20.71, "density_g_per_cm3": 5.15, "formation_energy_eV_per_atom": -2.098, "band_gap_eV": 0.42, "least_direct_gap_eV": 0.44, "magnetic_order": "antiferromagnetic", "net_spin_moment_μB_per_formula_unit": 0.0, "largest_atomic_spin_moment_μB": 0.44}, "structure": {"cell": {"a": 14.212, "b": 6.388, "c": 6.388}, "sites": [["Cs", "8d", 0.3574, 0, 0], ["Ag", "4a", 0, 0, 0], ["F", "8d", 0.1506, 0, 0], ["F", "8f", 0, 0.2328, 0.2348]], "relaxed_in": "PBEsol", "starting_structure": "a calculated one from the Materials Project", "before_relaxation": {"space_group": "Cmce", "cell": {"a": 14.291, "b": 6.435, "c": 6.434}, "sites": [["Cs", "8d", 0.3566, 0, 0], ["Ag", "4a", 0, 0, 0], ["F", "8d", 0.1494, 0, 0], ["F", "8f", 0, 0.2325, 0.2307]]}}, "notes_on_the_results": {"notes": ["Relaxed Cs₂AgF₄: space group Cmce, 14 atoms in the primitive cell, 20.71 Å³ per atom, 5.15 g/cm³", "Neighbours: Cs has 9 F at 2.94 to 3.20 Å. Ag has 6 F (2 at 2.11, 2 at 2.14 and 2 at 2.40 Å) [AgF₆ octahedron, uneven bonds]. F1 has 1 Ag at 2.14 Å and 5 Cs (1 at 2.94 and 4 at 3.20 Å). F2 has 2 Ag at 2.11 and 2.40 Å (180° apart) and 4 Cs (2 at 3.03 and 2 at 3.04 Å). The shortest Cs–Ag distance is 3.78 Å.", "DFT ends in this structure both from the starting structure and from a learned potential's guess.", "Formation energy: −2.098 eV per atom, from bcc Cs (space group Im-3m), fcc Ag (space group Fm-3m) and F₂ molecules.", "Magnetism: antiferromagnetic, with no net moment. Spins are opposed in half of the Ag–Ag pairs at 4.52 Å and in half at 6.39 Å. The spins form (001) layers 3.2 Å apart, two up and two down. The pairs that F bridges at over 140° are Ag–F–Ag at 4.52 Å (180°), half opposed. The moments within atomic spheres, whose radii are about 0.4 of each atom's shortest bond and so grow with it, are Ag ±0.44, F1 ±0.10, F2 ±0.10 μB.", "This is the lowest state found from nine collinear starts. On the structure relaxed from parallel spins, rougher runs with fewer k-points give the states these energies in meV per Ag, by the share of Ag–Ag pairs that are opposed: this order (half at 4.54 Å, half at 6.42 Å and none at 7.77 Å), −4.9; half at 4.54 Å, half at 6.42 Å and half at 7.77 Å, −4.8; half at 4.54 Å, half at 6.42 Å and all at 7.77 Å, −4.8; parallel, 0; all at 4.54 Å, none at 6.42 Å and all at 7.77 Å, +23. With each relaxed and with the full k-points, this state lies 6.2 meV per Ag below parallel spins. The list leaves out further states, from +0.1 up.", "Band gap (PBEsol): 0.42 eV, indirect. The least direct gap is 0.44 eV. That is in the zone of the magnetic cell, which is twice as large as the crystal's primitive cell and folds its bands."]}, "run_times": {"this_calculation": ["PBEsol single point, 15 runs: from 6 s (14 atoms, 48 k-points, light settings) to 42 s (14 atoms, 192 k-points, spin-polarised) on 4 vCPUs, summing to 5.5 min.", "PBEsol single point, 3 runs (28 atoms, spin-polarised): from 10 s (24 k-points, light settings) to 39 s (80 k-points) on 16 vCPUs (Intel Xeon), summing to 68 s.", "PBEsol relaxation, 2 runs (spin-polarised): 14 s (14 atoms, 144 k-points, 9 steps) and 38 s (28 atoms, 80 k-points, 5 steps) on 16 vCPUs (AMD EPYC).", "PBEsol relaxation (14 atoms, 36 k-points, spin-polarised, 5 steps): 23 s on 4 vCPUs (Intel Xeon).", "PBEsol single point with band energies, 2 runs (28 atoms, 80 k-points, spin-polarised): 34 s (bands at 28 k-points) and 59 s (bands at 62 k-points) on 16 vCPUs (AMD EPYC).", "Together these used 80 vCPU-minutes."]}}